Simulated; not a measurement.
{"material": "amorphous SiO₂/largely crystalline HfO₂ with an oxide layer of 75% Sc and 25% Y", "family": "dipole layers between amorphous silica and largely crystalline hafnia", "design": {"dopant": "Y", "codopant": "Sc", "share": 75}, "added_cations_1e14_per_cm2": {"Sc": 5.44, "Y": 1.81}, "method": "Learned potentials made this structure. NEP89 quenched the two films, and PET-MAD relaxed them, and then, with every mass set to 25 u, melted the middle of the stack at 5000 K, held it at 3200 K for 4.5 ps, cooled it to 1400 K in 9 ps and then to 100 K, and relaxed it. r²SCAN at 500 eV (PAW, Γ point, dipole correction) then relaxed it for up to 12 steps, towards 0.12 eV/Å. Atoms tagged 0 stayed where the potentials put them, and those tagged 2 moved as one body. The undoped stacks' and crystalline oxides' values were calculated beforehand in the DFT code, with the same PAW files. A threshold shift is the vacuum step of a blank, which is the same stack with a layer of HfO₂, less this stack's.", "check_against_measurements": "This method missed its check: for six elements, differences between mean shifts were 0.32 V off, where 0.25 was allowed and predicting no change gives 0.44. That supports a large change's direction, and not its size. The other quantities are unchecked. Measured with Sc alone, in other stacks: −0.05 V for a whole film of its oxide, with fixed charge taken out (Adachi et al., ECS Transactions 11(4), 157, 2007). Measured with Y alone, in other stacks: −0.14 V for 0.1 nm of its oxide, and −0.22 V for 0.7 nm (Zheng et al., IEEE Transactions on Electron Devices, 2022).", "limits": "There is no silicon channel, gate metal or fixed charge, and the layer was put at the interface by hand. The potentials have no explicit long-range electrostatics. PET-MAD's energies favour large dipoles more than r²SCAN's do, so it probably exaggerates differences between layers. The slab's free faces can set its gap. The melt's height is fixed by an assumed volume for each oxide, which the added thickness mostly repeats.", "note": "This is one small glass. Its step scatters from glass to glass by 0.6 to 1.2 V, depending on the layer, so only the mean of many is a prediction. A state's shares are as the DFT code divides it among the atoms, and another division would give other shares.", "zero_of_the_shifts": "The blank only adds HfO₂ to HfO₂, which should shift nothing, yet its vacuum step lies 0.26 ± 0.05 V from that of the stack with no layer, for an unknown cause. So the zero of these shifts is unsure by about that much, and those from the blank were mostly more negative than the measured ones. This layer's mean shift is negative from the blank and positive from the stack with no layer, so the calculation doesn't show which way it moves a threshold.", "threshold_shift_of_all_cells_V": {"mean": -0.136, "standard_error": 0.066, "cells": 128, "mean_from_the_stack_with_no_layer": 0.129}, "r2SCAN": {"vacuum_step_hafnia_less_silica_eV": -1.013, "slab_gap_eV": 3.856, "highest_filled_state_shares": {"O": 0.95, "Si": 0.0, "Hf": 0.05, "Y": 0.0, "Sc": 0.0}, "lowest_empty_state_shares": {"O": 0.45, "Si": 0.0, "Hf": 0.53, "Y": 0.01, "Sc": 0.02}, "threshold_shift_V": 0.239, "largest_force_left_eV_per_angstrom": 0.064, "dopants": {"Sc": {"effective_coordination_number": 5.14, "oxygen_bond_angstrom": 2.073, "share_of_its_oxygens_on_Si": 0.52, "share_of_its_oxygens_on_Hf": 0.56}, "Y": {"effective_coordination_number": 5.94, "oxygen_bond_angstrom": 2.348, "share_of_its_oxygens_on_Si": 0.57, "share_of_its_oxygens_on_Hf": 0.5}}, "Si_O_Si_bridges": 39, "oxygens_on_one_Si": 18, "O_O_bonds": 0}, "structure_from_the_learned_potentials": {"cell_angstrom": [10.5, 10.5, 29.0], "elements": "O O O O O O Si O O O O Si O Si O O O O O O Si Si O O O Si O O Si Si O O Si O O O Si Si O O O Si O Si O Si O O O O O Si Si Si O O Si Si O Si O Si O Si O O O Si O O O Si O O O Hf O O O Hf Hf Hf O O O Hf Hf O O O O O O O O O O O Hf O O Hf O Hf O Hf O O Hf Hf O O Hf O O Hf Hf Hf O O O O O Hf Hf Hf O O O O O O Hf O O O Hf Hf O O Hf Hf O O Y O Sc O O Sc O O Sc O Sc O Sc O O O O Sc Y O", "tags": "10001101011011010100010001101011110100110100101110011000110110110010001012112222121121221212222111111221211221212112211222212111121221121112221211111111111111111111", "positions_angstrom": [[9.129, 6.435, 14.67], [0.661, 9.747, 8.225], [6.392, 0.08, 5.96], [7.056, 6.276, 7.85], [9.318, 1.727, 12.091], [6.61, 4.397, 9.733], [3.548, 4.322, 8.472], [4.582, 1.578, 17.522], [1.014, 5.761, 5.602], [2.034, 8.528, 10.16], [9.962, 4.636, 16.481], [2.032, 4.522, 5.901], [4.498, 6.872, 11.743], [7.623, 9.016, 9.742], [0.21, 8.219, 6.107], [8.755, 2.194, 9.542], [8.786, 9.761, 6.95], [3.649, 5.395, 9.676], [6.623, 9.384, 8.374], [3.448, 2.837, 9.119], [7.683, 5.137, 8.781], [4.494, 0.108, 13.507], [4.848, 4.446, 7.503], [6.923, 8.059, 6.025], [3.56, 4.6, 5.249], [9.802, 6.953, 9.308], [4.868, 4.157, 11.658], [0.083, 6.417, 8.014], [1.704, 9.936, 9.503], [8.781, 2.547, 7.974], [0.239, 8.611, 15.267], [2.45, 5.401, 12.031], [1.604, 0.982, 12.172], [1.677, 2.542, 12.406], [0.452, 0.403, 5.847], [10.224, 4.383, 13.579], [10.4, 6.648, 6.403], [6.131, 1.59, 6.528], [0.04, 6.777, 10.69], [4.526, 6.868, 14.434], [1.228, 3.154, 5.452], [9.478, 4.81, 14.928], [7.602, 1.926, 7.087], [0.953, 1.858, 6.413], [9.006, 8.34, 9.085], [5.069, 4.354, 5.896], [8.675, 5.825, 9.816], [6.884, 2.327, 11.374], [7.337, 7.964, 10.938], [2.431, 1.623, 7.023], [10.278, 2.245, 7.467], [9.704, 1.343, 13.671], [8.238, 1.485, 10.89], [3.51, 1.493, 8.215], [5.62, 2.829, 5.576], [5.017, 1.381, 7.681], [0.071, 7.246, 14.431], [6.435, 3.909, 11.262], [8.871, 6.285, 5.917], [3.894, 5.42, 11.285], [1.168, 0.441, 10.706], [7.275, 6.494, 6.258], [7.309, 4.603, 12.432], [4.289, 7.758, 13.133], [2.263, 4.556, 7.513], [8.531, 4.134, 7.842], [7.912, 10.457, 10.495], [10.399, 9.663, 6.78], [6.222, 5.468, 5.503], [3.064, 0.186, 9.024], [2.987, 0.307, 12.784], [7.186, 9.444, 6.839], [7.933, 8.976, 19.464], [4.0, 10.237, 23.739], [0.523, 1.512, 19.997], [7.828, 7.561, 17.809], [9.237, 2.59, 21.737], [7.497, 7.797, 23.693], [7.503, 10.24, 23.741], [5.748, 3.838, 23.321], [5.481, 1.98, 19.34], [7.499, 1.179, 22.216], [1.624, 0.089, 16.36], [7.576, 1.486, 19.93], [3.998, 2.544, 23.688], [0.9, 8.724, 17.234], [4.003, 6.424, 22.215], [9.25, 0.06, 21.927], [8.922, 2.119, 17.672], [3.997, 4.987, 23.747], [10.41, 7.662, 12.885], [2.243, 2.584, 21.736], [0.503, 4.984, 23.751], [9.245, 7.838, 21.735], [5.752, 0.061, 21.924], [1.794, 6.663, 17.779], [0.77, 4.036, 19.529], [2.904, 4.034, 15.15], [2.215, 2.683, 19.597], [3.796, 1.3, 20.163], [6.987, 5.848, 17.156], [5.752, 9.089, 23.313], [5.746, 2.587, 21.733], [5.374, 5.527, 18.708], [7.498, 4.989, 23.751], [3.98, 3.346, 16.678], [5.769, 3.089, 15.638], [0.493, 2.542, 23.692], [9.247, 3.839, 23.325], [6.004, 8.638, 19.843], [5.751, 5.308, 21.931], [8.178, 1.244, 14.252], [7.5, 6.427, 22.221], [4.069, 6.474, 20.081], [4.281, 5.333, 17.057], [2.254, 9.086, 23.314], [0.504, 6.421, 22.218], [8.114, 0.129, 18.309], [5.196, 7.956, 18.176], [2.259, 7.833, 21.729], [7.492, 2.546, 23.694], [4.007, 7.795, 23.687], [9.251, 5.312, 21.939], [2.34, 7.391, 19.601], [4.0, 1.175, 22.214], [6.788, 2.672, 14.032], [6.902, 6.707, 19.655], [0.594, 6.661, 20.108], [6.35, 3.675, 18.487], [0.508, 7.792, 23.685], [1.973, 2.552, 17.517], [2.251, 5.306, 21.928], [9.251, 9.09, 23.319], [2.708, 8.368, 16.105], [7.522, 9.321, 16.929], [0.501, 10.233, 23.744], [7.894, 4.015, 17.193], [0.37, 1.552, 16.849], [3.981, 3.729, 19.079], [2.248, 0.058, 21.925], [0.499, 1.174, 22.218], [2.249, 3.838, 23.321], [8.841, 4.602, 18.844], [5.752, 7.836, 21.729], [8.588, 6.559, 12.034], [5.426, 1.379, 13.365], [0.098, 5.577, 18.404], [2.695, 8.222, 13.193], [10.068, 10.297, 17.777], [1.63, 7.384, 11.671], [9.765, 7.426, 17.67], [5.842, 10.442, 18.88], [3.095, 6.383, 15.751], [8.068, 4.005, 15.066], [1.709, 4.169, 13.535], [2.34, 9.154, 18.706], [2.062, 9.663, 14.588], [0.487, 0.288, 13.277], [1.289, 6.214, 14.712], [4.013, 10.379, 15.038], [5.099, 9.182, 12.964], [9.495, 2.881, 19.745], [4.122, 9.878, 17.236], [10.468, 2.036, 14.958]]}, "structure_after_r2SCAN": {"cell_angstrom": [10.5, 10.5, 29.0], "elements": "O O O O O O Si O O O O Si O Si O O O O O O Si Si O O O Si O O Si Si O O Si O O O Si Si O O O Si O Si O Si O O O O O Si Si Si O O Si Si O Si O Si O Si O O O Si O O O Si O O O Hf O O O Hf Hf Hf O O O Hf Hf O O O O O O O O O O O Hf O O Hf O Hf O Hf O O Hf Hf O O Hf O O Hf Hf Hf O O O O O Hf Hf Hf O O O O O O Hf O O O Hf Hf O O Hf Hf O O Y O Sc O O Sc O O Sc O Sc O Sc O O O O Sc Y O", "tags": "10001101011011010100010001101011110100110100101110011000110110110010001012112222121121221212222111111221211221212112211222212111121221121112221211111111111111111111", "positions_angstrom": [[8.919, 6.685, 14.59], [0.661, 9.747, 8.225], [6.392, 0.08, 5.96], [7.056, 6.276, 7.85], [9.034, 1.85, 12.027], [6.569, 4.462, 9.734], [3.548, 4.322, 8.472], [4.284, 1.838, 17.38], [1.014, 5.761, 5.602], [1.955, 8.618, 10.215], [9.803, 4.847, 16.344], [2.032, 4.522, 5.901], [4.352, 6.994, 11.711], [7.591, 8.957, 9.742], [0.21, 8.219, 6.107], [8.73, 2.138, 9.51], [8.786, 9.761, 6.95], [3.577, 5.453, 9.63], [6.623, 9.384, 8.374], [3.448, 2.837, 9.119], [7.683, 5.137, 8.781], [4.318, 0.334, 13.398], [4.848, 4.446, 7.503], [6.923, 8.059, 6.025], [3.56, 4.6, 5.249], [9.814, 6.922, 9.323], [4.708, 4.212, 11.567], [0.083, 6.417, 8.014], [1.666, 10.0, 9.498], [8.781, 2.547, 7.974], [0.027, 8.854, 15.113], [2.355, 5.501, 12.016], [1.411, 1.167, 12.061], [1.407, 2.733, 12.252], [0.452, 0.403, 5.847], [9.935, 4.721, 13.39], [10.4, 6.648, 6.403], [6.131, 1.59, 6.528], [0.066, 6.671, 10.684], [4.44, 7.134, 14.384], [1.228, 3.154, 5.452], [9.277, 5.058, 14.831], [7.602, 1.926, 7.087], [0.953, 1.858, 6.413], [9.007, 8.308, 9.114], [5.069, 4.354, 5.896], [8.686, 5.791, 9.815], [6.594, 2.195, 11.014], [7.268, 7.879, 10.9], [2.431, 1.623, 7.023], [10.278, 2.245, 7.467], [9.507, 1.541, 13.574], [8.046, 1.456, 10.79], [3.51, 1.493, 8.215], [5.62, 2.829, 5.576], [5.017, 1.381, 7.681], [-0.143, 7.481, 14.307], [6.23, 3.781, 11.158], [8.871, 6.285, 5.917], [3.784, 5.52, 11.245], [1.054, 0.569, 10.601], [7.275, 6.494, 6.258], [7.084, 4.297, 12.444], [4.169, 7.97, 13.053], [2.263, 4.556, 7.513], [8.531, 4.134, 7.842], [7.872, 10.388, 10.502], [10.399, 9.663, 6.78], [6.222, 5.468, 5.503], [3.064, 0.186, 9.024], [2.808, 0.538, 12.684], [7.186, 9.444, 6.839], [7.632, 9.264, 19.253], [3.631, 10.514, 23.574], [0.164, 1.788, 19.825], [7.488, 7.874, 17.624], [8.867, 2.868, 21.573], [7.127, 8.074, 23.529], [7.133, 10.517, 23.577], [5.378, 4.116, 23.157], [5.146, 2.251, 19.213], [7.13, 1.457, 22.052], [1.328, 0.367, 16.195], [7.238, 1.766, 19.757], [3.629, 2.822, 23.524], [0.58, 9.013, 17.096], [3.633, 6.702, 22.051], [8.88, 0.338, 21.763], [8.601, 2.405, 17.485], [3.628, 5.265, 23.582], [10.214, 7.848, 12.749], [1.873, 2.862, 21.572], [0.134, 5.261, 23.587], [8.875, 8.116, 21.571], [5.382, 0.339, 21.76], [1.444, 6.968, 17.633], [0.429, 4.313, 19.368], [2.684, 4.178, 14.998], [1.863, 2.954, 19.448], [3.441, 1.574, 20.002], [6.666, 6.132, 17.025], [5.383, 9.367, 23.149], [5.376, 2.865, 21.569], [5.059, 5.835, 18.583], [7.128, 5.266, 23.586], [3.707, 3.621, 16.595], [5.638, 3.387, 15.676], [0.124, 2.819, 23.527], [8.877, 4.116, 23.161], [5.712, 8.915, 19.708], [5.382, 5.586, 21.767], [8.029, 1.44, 14.27], [7.13, 6.705, 22.057], [3.712, 6.767, 19.91], [3.962, 5.627, 16.928], [1.884, 9.364, 23.15], [0.134, 6.699, 22.054], [7.797, 0.426, 18.108], [4.951, 8.209, 18.028], [1.889, 8.111, 21.565], [7.123, 2.823, 23.53], [3.637, 8.072, 23.522], [8.882, 5.589, 21.775], [1.975, 7.674, 19.455], [3.63, 1.453, 22.049], [6.618, 2.874, 14.04], [6.592, 6.985, 19.551], [0.227, 6.943, 19.947], [6.006, 3.966, 18.379], [0.139, 8.07, 23.521], [1.675, 2.804, 17.37], [1.882, 5.584, 21.764], [8.881, 9.368, 23.155], [2.465, 8.644, 16.01], [7.181, 9.636, 16.737], [0.132, 10.511, 23.58], [7.507, 4.282, 17.042], [0.079, 1.844, 16.682], [3.633, 3.994, 18.918], [1.878, 0.336, 21.761], [0.129, 1.451, 22.054], [1.88, 4.115, 23.157], [8.502, 4.875, 18.665], [5.383, 8.114, 21.565], [8.566, 6.484, 12.011], [5.244, 1.624, 13.297], [-0.24, 5.853, 18.244], [2.571, 8.405, 13.17], [9.748, 10.588, 17.579], [1.522, 7.475, 11.697], [9.424, 7.72, 17.48], [5.504, 10.703, 18.766], [2.881, 6.713, 15.596], [7.864, 4.276, 14.961], [1.451, 4.313, 13.443], [2.015, 9.437, 18.57], [1.867, 9.914, 14.476], [0.299, 0.493, 13.18], [1.081, 6.444, 14.566], [3.824, 10.586, 14.921], [4.93, 9.417, 12.831], [9.144, 3.169, 19.583], [3.844, 10.143, 17.13], [10.313, 2.373, 14.754]]}, "run_times": ["melt and quench of 2 cells with the learned potential PET-MAD, 64 runs (164 atoms): 3,015 to 5,520 s each on 4 vCPUs (AMD EPYC, Intel Xeon).", "r²SCAN relaxation, 128 runs (164 atoms): 101 to 997 s each on 16 vCPUs (AMD EPYC, Intel Xeon).", "HSE06 single point, 4 runs (164 atoms): 421 to 898 s each on 16 vCPUs (AMD EPYC, Intel Xeon)."]}